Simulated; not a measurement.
{"formula": "NaAlO2", "space_group": "Pna2_1", "property": "Seebeck coefficient against doping and temperature", "of": {"carriers": "holes"}, "method": {"name": "Boltzmann equation at a constant relaxation time, on HSE06's bands with spin–orbit coupling, as our own script fitted them to its levels and r²SCAN's", "program": "The DFT code and BoltzTraP2 26.3.1", "known_error": "In our only tests with gaps over 1 eV in r²SCAN, on three oxides and TiCoSb, whose gaps reach 2.2 eV, it fell short of all 14 measured coefficients, typically by a third."}, "notes": ["BoltzTraP2 interpolated the bands from 187 k-points that symmetry leaves distinct, and misses further points near the edges by about 1 meV.", "Each mass is that of one parabolic band with as many holes and the same conductivity or Seebeck coefficient.", "The values without an axis are for grains of all orientations side by side.", "While one sign of carrier conducts, the coefficient depends on how the relaxation time changes with energy, and not on its length. The second set of values has scattering in proportion to the density of states, which in doped crystals missed measurements by more, nearly always falling short, and sometimes had the wrong sign.", "Doping only moves the Fermi level in the static crystal's bands, which is crude at 10²¹ per cm³. Phonon drag and polarons are left out, and whether the crystal can be so doped or so heated isn't calculated.", "The remaining notes are on the crystal's structure and ground state.", "The gap in r²SCAN is typically 20 to 30% too narrow, by our tests."], "caution": "Some of these results are doubtful; see the notes after them.", "structure": {"cell": {"a": 5.388, "b": 7.007, "c": 5.202}, "sites": [["Na", "4a", 0.0674, 0.1227, 0], ["Al", "4a", 0.0621, 0.6259, 0.0174], ["O", "4a", 0.0333, 0.5785, 0.3487], ["O", "4a", 0.1229, 0.1728, 0.4454]], "relaxed_in": "r²SCAN", "starting_structure": "a calculated one from the Materials Project"}, "values": {"net_doping_per_cm3": [1e+18, 1e+19, 1e+20, 1e+21], "seebeck_coefficient_microvolt_per_K": {"300 K": [764, 566, 369, 180], "600 K": [830, 631, 433, 235], "900 K": [861, 662, 464, 265]}, "seebeck_coefficient_with_scattering_by_density_of_states_microvolt_per_K": {"300 K": [701, 503, 308, 135], "600 K": [796, 598, 400, 208], "900 K": [838, 640, 442, 246]}, "seebeck_coefficient_by_axis_microvolt_per_K": {"a": {"300 K": [780, 581, 384, 198], "600 K": [843, 644, 446, 248], "900 K": [874, 676, 477, 279]}, "b": {"300 K": [758, 560, 363, 174], "600 K": [825, 627, 429, 232], "900 K": [859, 660, 462, 264]}, "c": {"300 K": [762, 563, 366, 177], "600 K": [825, 627, 428, 231], "900 K": [853, 654, 456, 257]}}, "conductivity_over_relaxation_time_1e18_per_ohm_m_s": {"300 K": [0.0064, 0.064, 0.63, 5.9], "600 K": [0.0048, 0.048, 0.48, 4.6], "900 K": [0.0038, 0.038, 0.38, 3.7]}, "conductivity_over_relaxation_time_by_axis_1e18_per_ohm_m_s": {"a": {"300 K": [0.0042, 0.042, 0.41, 4.0], "600 K": [0.0035, 0.035, 0.35, 3.4], "900 K": [0.003, 0.03, 0.3, 2.9]}, "b": {"300 K": [0.008, 0.08, 0.79, 7.3], "600 K": [0.0058, 0.058, 0.57, 5.4], "900 K": [0.0045, 0.045, 0.45, 4.3]}, "c": {"300 K": [0.007, 0.07, 0.69, 6.4], "600 K": [0.0051, 0.051, 0.51, 4.8], "900 K": [0.0039, 0.039, 0.39, 3.8]}}, "fermi_level_below_the_valence_band_top_eV": {"300 K": [-0.17, -0.11, -0.05, 0.02], "600 K": [-0.39, -0.27, -0.15, -0.03], "900 K": [-0.63, -0.46, -0.28, -0.09]}, "conductivity_mass_in_electron_masses": {"300 K": [4.4, 4.4, 4.5, 4.8], "600 K": [5.9, 5.9, 5.9, 6.2], "900 K": [7.4, 7.4, 7.4, 7.7]}, "seebeck_mass_in_electron_masses": {"300 K": [8.1, 8.1, 8.1, 8.1], "600 K": [6.7, 6.7, 6.7, 6.5], "900 K": [5.7, 5.7, 5.7, 5.5]}, "highest_power_factor_over_relaxation_time_1e10_W_per_m_K2_s": {"300 K": 19, "600 K": 25, "900 K": 26}, "doping_at_that_power_factor_per_cm3": {"300 K": 1e+21, "600 K": 1e+21, "900 K": 1e+21}, "seebeck_coefficient_at_that_power_factor_microvolt_per_K": {"300 K": 180, "600 K": 235, "900 K": 265}, "gap_of_these_bands_eV": 5.68}, "ground_state": {"method": "r²SCAN", "program": "dft", "energy_above_hull_meV_per_atom": 0, "magnetic_order": "none"}, "notes_on_the_results": {"notes": ["The bands are r²SCAN's, corrected by a fit to HSE06's own levels at 42 k-points. Near the edges the fit misses a point that is left out of it by about 1 meV, on average.", "The bands have a gap of 5.68 eV, against a gap of 4.63 eV in r²SCAN with spin–orbit coupling.", "Within 0.3 eV of their top, the valence bands have maxima at the zone-boundary point k = (0, 0.5, 0.5) (one valley, shared by 2 bands), at the zone-boundary point k = (0.5, 0.5, 0) (one valley, in one spin–orbit branch, 0.21 eV lower), at the zone-boundary point k = (0.5, 0, 0.5) (one valley, shared by 2 bands, 0.22 eV lower) and at Γ (one valley, in one spin–orbit branch, 0.26 eV lower). Here k is in the reciprocal axes of the conventional cell. Valleys with a barrier of under 15 meV between them count as one. Where the coupling parts the spins, a valley that is named for a point may lie beside it.", "The highest power factor is sought among the dopings of 10¹⁷ to 10²¹ per cm³ that give the coefficient the carriers' own sign, and leave the Fermi level within 0.5 eV of the gap. At 300, 600 and 900 K it is still rising at one of those limits."]}, "run_times": {"this_property": ["r²SCAN+SOC single point with band energies, 4 runs (16 atoms, 54 k-points): from 9 s (bands at 10 k-points) to 48 s (bands at 153 k-points) on 16 vCPUs (AMD EPYC), summing to 89 s.", "Gaussian-process model of a hybrid's correction to the bands, 3 runs: 2 s each on 4 vCPUs (Intel Xeon), summing to 6 s.", "HSE06+SOC single point with band energies, 2 runs (16 atoms, 24 k-points, light settings): 2.0 min (bands at 14 k-points) and 2.5 min (bands at 18 k-points) on 16 vCPUs (AMD EPYC).", "BoltzTraP2, band interpolation and Boltzmann transport (16 atoms, 22 bands, 187 irreducible k-points): 9 s on 4 vCPUs (Intel Xeon).", "BoltzTraP2, band interpolation and search for valleys (16 atoms, 22 bands, 187 irreducible k-points): 3 s on 4 vCPUs (Intel Xeon).", "Together these used 96 vCPU-minutes."]}}